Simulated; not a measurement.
{"formula": "SnS2", "space_group": "P-3m1", "property": "the electronic permittivity and Born charges in a chosen functional, on the same structure", "method": {"name": "the electrons' response, starting from the crystal as relaxed in r²SCAN+rVV10", "program": "our DFT code", "settings": {"functional": "pbesol"}, "run_in": "PBEsol", "as_run": ["Our DFT code calculated the response to a field by perturbation theory in PBEsol, on the structure from r²SCAN+rVV10."], "by_quantity": ["birefringence: PBEsol, on the structure from r²SCAN+rVV10, of the electrons alone, at long wavelengths; in size", "electronic permittivity: PBEsol, on the structure from r²SCAN+rVV10", "refractive index: PBEsol, on the structure from r²SCAN+rVV10, of the electrons alone, at long wavelengths"], "in_general": "Perturbation theory in the chosen functional, with no U, gives the electrons' response to a uniform field, with local fields and exchange and correlation. The structure and magnetic order stay the ground state's, so a difference between functionals is the electrons' alone. Against about 20 crystals' measurements, the mean permittivity in PBEsol was typically 10% high, in r²SCAN 4% high and in HSE06 2% off, more at narrow gaps. Our DFT code, or in a repeat VASP, gives the permittivity and the Born charges, and our own scripts impose the crystal's symmetry and the charges' sum rule, and take square roots for the indices."}, "notes": ["Our DFT code calculated the response to a field by perturbation theory in PBEsol, on the structure from r²SCAN+rVV10."], "structure": {"cell": {"a": 3.661, "c": 5.965}, "sites": [["Sn", "1a", 0, 0, 0], ["S", "2d", "1/3", "2/3", 0.2455]], "relaxed_in": "r²SCAN+rVV10", "starting_structure": "a measured one from the Crystallography Open Database"}, "values": {"electronic_permittivity_in_PBEsol": 7.68, "refractive_index_in_PBEsol": 2.772, "birefringence_in_PBEsol": 0.485}, "notes_on_the_results": {"notes": ["Electronic permittivity ε∞, with the ions held: 8.55 in the plane of a and b and 5.95 along c, with a mean of 7.68. Well below the gap and above the vibrations, the mean gives a refractive index of 2.772, and the birefringence is 0.485, with the lower index for a field along c.", "Born charges in e, as means over directions: Sn +3.85 (principal values +1.73, +4.92 and +4.92), S −1.93 (principal values −2.46, −2.46 and −0.87)."]}, "run_times": {"this_calculation": ["Our DFT code, PBEsol single point (3 atoms, 243 k-points): 1 s on 4 vCPUs (Intel Xeon).", "Our DFT code, PBEsol DFPT permittivity and Born charges with their ground state (3 atoms, 243 k-points, 400-point k-mesh for the field's response in a reduced basis): 74 s on 4 vCPUs (Intel Xeon).", "Together these used 5.0 vCPU-minutes."]}}